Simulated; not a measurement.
{"formula": "CuGa", "space_group": "C2/m", "property": "electric field gradients and quadrupole couplings", "method": {"name": "r²SCAN", "program": "dft", "known_error": "In our tests on 74 crystals, 83 quadrupole couplings of various elements lay typically 10% from the measured ones, and within 25% four times in five, though small ones can be far off."}, "notes": ["The gradients are for atoms at rest. Vzz is the tensor's principal value of largest size. A coupling is the size of eQVzz/h, for the isotope's tabulated quadrupole moment Q (Stone, IAEA, INDC(NDS)-0833, 2021). A site's number counts its element's sites in the structure's order."], "caution": "Some of these results are doubtful; see the notes after them.", "values": {"sites": {"Cu1": {"Vzz_1e21_V_per_m2": -2.33, "asymmetry": 0.41, "Vzz_axis": "at 55° to its shortest bond (to Ga)", "isotope": "63Cu", "quadrupole_coupling_size_MHz": 12.4, "highest_NQR_line_MHz": 6.36}, "Cu2": {"Vzz_1e21_V_per_m2": 1.46, "asymmetry": 0.9, "Vzz_axis": "at 66° to its shortest bond (to Ga)", "isotope": "63Cu", "quadrupole_coupling_size_MHz": 7.76, "highest_NQR_line_MHz": 4.37}, "Cu3": {"Vzz_1e21_V_per_m2": -1.01, "asymmetry": 0.17, "Vzz_axis": "towards a neighbouring Cu", "isotope": "63Cu", "quadrupole_coupling_size_MHz": 5.38, "highest_NQR_line_MHz": 2.7}, "Ga1": {"Vzz_1e21_V_per_m2": -7.2, "asymmetry": 0.9, "isotope": "69Ga", "quadrupole_coupling_size_MHz": 29.8, "highest_NQR_line_MHz": 16.8}, "Ga2": {"Vzz_1e21_V_per_m2": -5.58, "asymmetry": 0.43, "isotope": "69Ga", "quadrupole_coupling_size_MHz": 23.1, "highest_NQR_line_MHz": 11.9}, "Ga3": {"Vzz_1e21_V_per_m2": -7.57, "asymmetry": 0.71, "isotope": "69Ga", "quadrupole_coupling_size_MHz": 31.3, "highest_NQR_line_MHz": 16.9}}}, "structure": {"cell": {"a": 11.991, "b": 4.075, "c": 6.929, "beta": 124.82}, "sites": [["Cu", "2a", 0, 0, 0], ["Cu", "4i", 0.112, 0, 0.7761], ["Cu", "4i", 0.2561, 0, 0.2385], ["Ga", "2d", 0, 0.5, 0.5], ["Ga", "4i", 0.1559, 0, 0.4611], ["Ga", "4i", 0.3804, 0, 1]], "relaxed_in": "r²SCAN", "starting_structure": "a calculated one from the Open Quantum Materials Database"}, "ground_state": {"method": "r²SCAN", "program": "dft", "energy_above_hull_meV_per_atom": 11, "magnetic_order": "none"}, "notes_on_the_results": {"notes": ["By Löwdin's projections, Cu1's d orbitals hold 9.70 electrons, and dxy + dx²−y² − (dxz + dyz)/2 − dz² is 0.00, with z along the axis of Vzz; Cu2's d orbitals hold 9.71 electrons, and dxy + dx²−y² − (dxz + dyz)/2 − dz² is −0.02, with z along the axis of Vzz; Cu3's d orbitals hold 9.70 electrons, and dxy + dx²−y² − (dxz + dyz)/2 − dz² is +0.01, with z along the axis of Vzz. These counts move charge from anions to cations, so they compare only between sites with like neighbours, and to about 0.03 electron. A positive imbalance makes Vzz more positive, but uneven p orbitals, which aren't counted, often outweigh it.", "At Ga1, Ga2 and Ga3, a coarser mesh of k-points may change the gradient by up to a quarter, or by 0.04 × 10²¹ V/m² where it is small.", "Where the asymmetry is near 1, Vzz's sign and axis say little.", "The remaining notes are on the crystal's structure and ground state.", "The crystal lies 11 meV per atom above another structure of this formula, one from our own calculations in space group C2/m too but with its atoms arranged differently."]}, "run_times": {"this_property": ["r²SCAN single point with electric field gradients, 2 runs (10 atoms): 19 s (1,536 k-points) and 48 s (2,880 k-points) on 16 vCPUs (AMD EPYC).", "r²SCAN single point (10 atoms, 576 k-points): 20 s on 16 vCPUs (AMD EPYC).", "Together these used 23 vCPU-minutes."]}}